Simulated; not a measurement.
{"formula": "LaFe5P3", "space_group": "Cmcm", "property": "relaxed structure and formation energy", "method": {"name": "r²SCAN", "program": "dft", "known_error": "On magnetic metals in our tests, it missed measured formation enthalpies by 0.08 eV per atom and volumes by 2% on average. Its competing phases and elements may have used any of our builds. Put on one zero, their energies agreed within 0.13 meV per atom in nine of ten, but about one magnetic run in fifty ended in another state."}, "notes": ["A learned potential took the relaxation's first steps, and DFT finished it. No distortion of lower symmetry was looked for, except any that an order of spins or orbitals brings, so the crystal may be unstable against one.", "The hull is built from a list of measured and predicted phases of these elements, in the same method. Most of those were relaxed by a learned potential and then loosely by DFT, which in a few left the potential's cell as it was.", "In our tests the cohesive energies of 22 transition metals missed by 0.4 eV per atom on average, and a compound carries its elements' errors in proportion.", "The states at the Fermi level are averaged over about 0.1 eV.", "A label such as Fe1 counts that element's sites, in the structure's order.", "r²SCAN puts the magnetic metals Cr, Fe and Co too low in energy beside many of their compounds, so one that has been made can seem unstable, most of all where that element is among its competing phases. In our tests, the formation energies of CoSb, Co₂P, Zr₂Co, HfCo₂, FeGe, FeSi and Cr₃Si lay about 0.1 to 0.2 eV per atom above measured ones, but those of Pt's alloys with Cr or Fe (CrPt₃, FePt, FePt₃ and Fe₃Pt) lay about as far below.", "r²SCAN can give a metal moments that are too large, or that the real one lacks, and can choose the wrong order."], "caution": "Some of these results are doubtful; see the notes after them.", "values": {"formation_energy_eV_per_atom": -0.605, "energy_above_hull_meV_per_atom": 25, "cohesive_energy_eV_per_atom": 4.76, "band_gap_eV": 0.0, "states_at_fermi_level_per_eV_per_atom": 0.51, "unenhanced_sommerfeld_coefficient_mJ_per_K2_per_mol_of_atoms": 1.21, "density_g_per_cm3": 6.54, "volume_Å3_per_atom": 14.41, "magnetic_order": "ferromagnetic", "kind_of_order_is_decided_in_this_method": true, "net_moment_μB_per_formula_unit": 12.46, "dimensions_of_bonding": 3, "is_polar": false, "nearest_neighbours_Å": {"Fe–P": 2.3, "Fe–Fe": 2.38, "La–P": 3.0}, "neighbours": {"La": "7 P (4 at 3.00, 2 at 3.21 and 1 at 3.36 Å), 14 Fe at 3.43 to 3.59 Å and 2 La at 3.72 Å", "Fe1": "6 Fe (2 at 2.38 and 4 at 2.62 Å), 4 P at 2.41 Å and 2 La at 3.45 Å", "Fe2": "4 P (1 at 2.30, 1 at 2.39 and 2 at 2.41 Å), 5 Fe (1 at 2.38, 2 at 2.62 and 2 at 2.68 Å) and 2 La at 3.46 Å [FeP₄ tetrahedron, angles 101 to 112°]", "Fe3": "4 P (2 at 2.36, 1 at 2.37 and 1 at 2.41 Å), 5 Fe (1 at 2.46 and 4 at 2.62 Å) and 2 La at 3.43 Å", "P1": "6 Fe (4 at 2.36 and 2 at 2.39 Å) and 3 La (2 at 3.21 and 1 at 3.36 Å)", "P2": "7 Fe (1 at 2.30, 1 at 2.37 and 5 at 2.41 Å) and 2 La at 3.00 Å"}, "lowest_mixture_of_other_formulas": [{"formula": "Fe3P", "space_group": "I-4", "share_of_atoms": 0.667, "formation_energy_eV_per_atom": -0.264, "structure_is_from": "the Materials Project"}, {"formula": "LaP", "space_group": "Fm-3m", "share_of_atoms": 0.222, "formation_energy_eV_per_atom": -1.823, "structure_is_from": "the Materials Project"}, {"formula": "FeP", "space_group": "Pnma", "share_of_atoms": 0.111, "formation_energy_eV_per_atom": -0.45, "structure_is_from": "the Materials Project"}], "energy_above_that_mixture_meV_per_atom": 25}, "structure": {"cell": {"a": 3.723, "b": 11.959, "c": 11.649}, "sites": [["La", "4c", 0, 0.1542, 0.25], ["Fe", "4a", 0, 0, 0], ["Fe", "8f", 0, 0.191, 0.556], ["Fe", "8f", 0, 0.4365, 0.1445], ["P", "4c", 0, 0.8728, 0.25], ["P", "8f", 0, 0.3831, 0.5519]], "relaxed_in": "r²SCAN", "before_relaxation": {"source": "a calculated one from the Open Quantum Materials Database", "space_group": "Cmcm", "cell": {"a": 3.722, "b": 11.874, "c": 10.972}, "sites": [["La", "4c", 0, 0.1752, 0.25], ["Fe", "4a", 0, 0, 0], ["Fe", "8f", 0, 0.1894, 0.5624], ["Fe", "8f", 0, 0.4595, 0.1402], ["P", "4c", 0, 0.8944, 0.25], ["P", "8f", 0, 0.3697, 0.5398]]}}, "notes_on_the_results": {"notes": ["Through its 7 P, La shares faces with 2 La, edges with 14 Fe, and corners with 4 La and 18 Fe. Through its 4 P, Fe1 shares edges with 2 La and 8 Fe, and corners with 4 La and 8 Fe (Fe–P–Fe 126 to 133°). Through its 4 P, Fe2 shares edges with 3 La and 5 Fe, and corners with 3 La and 13 Fe (Fe–P–Fe 101 to 152°). Through its 4 P, Fe3 shares edges with 3 La and 6 Fe, and corners with 4 La and 10 Fe (Fe–P–Fe 104 to 152°).", "The formation energy is relative to double hcp La, ferromagnetic bcc Fe and black P (measured enthalpies usually start from red P or else from white P, which lies higher).", "Learned potentials relaxed some other structures of this formula and put them higher, and DFT didn't calculate them, so one may still be lower."]}, "run_times": {"relaxation_and_ground_state": ["The learned potential PET-OMat, first guess at the structure, which DFT may not use (18 atoms): 10 s on 4 vCPUs (Intel Xeon).", "r²SCAN single point, 2 runs (18 atoms): 21 s (192 k-points, light settings) and 26 s (48 k-points, spin-polarised) on 4 vCPUs (AMD EPYC).", "r²SCAN single point, 98 runs (spin-polarised): from 12 s (18 atoms, 180 k-points, light settings) to 93 s (18 atoms, 192 k-points, light settings) on 16 vCPUs (AMD EPYC), summing to 47 min.", "r²SCAN relaxation (18 atoms, 180 k-points, spin-polarised, 16 steps): 10 min on 16 vCPUs (AMD EPYC).", "r²SCAN relaxation, 10 runs (spin-polarised): from 43 s (18 atoms, 180 k-points, 8 steps) to 3.5 min (18 atoms, 180 k-points, 11 steps) on 16 vCPUs (AMD EPYC), summing to 18 min.", "r²SCAN single point with band energies (18 atoms, 324 k-points, bands at 147 k-points, spin-polarised): 48 s on 16 vCPUs (AMD EPYC).", "Together these used 20 vCPU-hours."]}}